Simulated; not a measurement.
{"formula": "AlSe", "space_group": "P-6m2", "property": "phonon spectrum", "method": {"name": "harmonic phonons by finite displacements in r²SCAN+rVV10", "program": "The DFT code for the forces and phonopy 4.13 for the interpolation, with our own scripts for the force constants and sums", "known_error": "In our tests of r²SCAN on insulators without moments, the highest optical frequency at Γ, without any longitudinal shift, was typically 1.3% from the measured one (91 crystals) and the entropy at 298 K 1.2% (62), with nine in ten within about 6 and 4%, but one soft polar mode was 30% too low."}, "notes": ["The force constants are from frozen waves at 4 distinct wavevectors, on a superlattice that is at least 7 Å across.", "The LO–TO splitting is from Born charges and ε∞ found by perturbation theory with r²SCAN.", "The sums over the modes are given whether or not the crystal survives to each temperature, and leave out anharmonicity and thermal expansion.", "An instability between the calculated wavevectors could be missed, as could a weak one to a uniform strain.", "The Debye temperature is that of a Debye spectrum with the same mean frequency, and can lie far from the usual one, which rests on the sound waves.", "The dispersion's lines are in the reciprocal axes of the conventional cell, and run from Γ up to the wave that doubles the primitive cell. A point with * is interpolated, which is least sure for the lowest branches, and can make a real mode imaginary. At ζ = 0 the longitudinal modes have their shift for that direction. On a superlattice under 10 Å across, a low mode with * can be off by half or more, as one was in our test of HfVGe.", "The remaining notes are on the crystal's structure and ground state.", "The gap in r²SCAN+rVV10 is typically 20 to 30% too narrow, by our tests."], "caution": "Some of these results are doubtful; see the notes after them.", "structure": {"cell": {"a": 3.747, "c": 16.442}, "sites": [["Al", "2g", 0, 0, 0.0784], ["Al", "2h", "1/3", "2/3", 0.4216], ["Se", "2g", 0, 0, 0.352], ["Se", "2i", "2/3", "1/3", 0.148]], "relaxed_in": "r²SCAN+rVV10", "starting_structure": "a calculated one from the Alexandria database"}, "values": {"has_imaginary_modes": false, "highest_frequency_cm-1": 461, "optical_frequencies_at_gamma_cm-1": [21, 21, 41, 63, 63, 66, 66, 129, 135, 298, 298, 298, 298, 301, 301, 301, 301, 321, 334, 461, 461], "frequencies_at_zone_boundary_cm-1": {"A": [14, 14, 14, 14, 28, 28, 64, 64, 64, 64, 132, 132, 298, 298, 298, 298, 301, 301, 301, 301, 333, 334, 461, 461], "M": [73, 77, 80, 83, 97, 101, 109, 111, 136, 137, 177, 178, 267, 268, 288, 289, 289, 290, 339, 341, 366, 371, 433, 433], "L": [75, 75, 81, 82, 99, 100, 110, 111, 136, 137, 177, 178, 267, 268, 288, 288, 290, 290, 340, 340, 368, 368, 433, 433]}, "dispersion_cm-1": {"(ζ, 0, 0)": {"ζ = 0": [0, 0, 0, 21, 21, 41, 63, 63, 66, 66, 129, 135, 298, 298, 299, 301, 301, 301, 301, 321, 334, 349, 461, 461], "ζ = 1/8*": [25, 30, 37, 46, 61, 63, 71, 74, 90, 94, 129, 133, 297, 297, 299, 300, 308, 309, 318, 319, 329, 348, 456, 457], "ζ = 1/4*": [52, 56, 60, 61, 83, 88, 91, 91, 126, 133, 143, 145, 291, 291, 293, 294, 295, 296, 335, 339, 346, 346, 446, 446], "ζ = 3/8*": [74, 77, 78, 80, 84, 84, 103, 105, 140, 145, 167, 169, 273, 273, 290, 290, 291, 292, 339, 343, 359, 364, 436, 437], "ζ = 1/2": [73, 77, 80, 83, 97, 101, 109, 111, 136, 137, 177, 178, 267, 268, 288, 289, 289, 290, 339, 341, 366, 371, 433, 433]}, "(ζ, ζ, 0)": {"ζ = 0": [0, 0, 0, 21, 21, 41, 63, 63, 66, 66, 129, 135, 298, 298, 299, 301, 301, 301, 301, 321, 334, 349, 461, 461], "ζ = 1/6*": [58, 64, 70, 76, 85, 86, 106, 107, 126, 132, 147, 148, 280, 281, 296, 296, 305, 306, 335, 340, 342, 345, 442, 443], "ζ = 1/4*": [48, 56, 82, 83, 116, 117, 121, 125, 143, 144, 162, 163, 268, 268, 302, 302, 311, 311, 330, 332, 346, 349, 432, 432], "ζ = 1/3*": [33, 33, 91, 93, 111, 111, 135, 135, 160, 160, 161, 161, 265, 266, 313, 313, 320, 320, 327, 327, 332, 333, 429, 429], "ζ = 1/2": [73, 77, 80, 83, 97, 101, 109, 111, 136, 137, 177, 178, 267, 268, 288, 289, 289, 290, 339, 341, 366, 371, 433, 433]}, "(0, 0, ζ)": {"ζ = 0": [0, 0, 0, 21, 21, 41, 63, 63, 66, 66, 129, 135, 298, 298, 299, 299, 301, 301, 301, 301, 333, 334, 461, 461], "ζ = 1/8*": [4, 4, 8, 20, 20, 40, 63, 63, 65, 65, 129, 135, 298, 298, 299, 299, 301, 301, 301, 301, 333, 334, 461, 461], "ζ = 1/4*": [8, 8, 15, 19, 19, 38, 63, 63, 65, 65, 130, 134, 298, 298, 299, 299, 301, 301, 301, 301, 333, 334, 461, 461], "ζ = 3/8*": [11, 11, 17, 17, 22, 33, 64, 64, 65, 65, 131, 133, 298, 298, 298, 298, 301, 301, 301, 301, 333, 334, 461, 461], "ζ = 1/2": [14, 14, 14, 14, 28, 28, 64, 64, 64, 64, 132, 132, 298, 298, 298, 298, 301, 301, 301, 301, 333, 334, 461, 461]}}, "density_of_states": {"bin_width_cm-1": 25, "percent_of_modes": [0, 4, 10, 12, 9, 9, 6, 0, 0, 0, 5, 14, 8, 12, 4, 0, 0, 7, 1]}, "mean_frequency_cm-1": 218, "mean_frequency_by_element_cm-1": {"Al": 291, "Se": 144}, "debye_temperature_of_the_mean_frequency_K": 418, "widest_gap_cm-1": 87, "branch_groups": [{"branches": 12, "range_cm-1": [0, 178], "kinetic_energy_percent": {"Se": 81, "Al": 19}}, {"branches": 10, "range_cm-1": [265, 371], "kinetic_energy_percent": {"Al": 78, "Se": 22}}, {"branches": 2, "range_cm-1": [429, 461], "kinetic_energy_percent": {"Al": 95}}], "zero_point_energy_meV_per_atom": 40.5, "vibrational_free_energy_meV_per_atom": {"50 K": 40, "100 K": 36, "200 K": 19, "298 K": -8, "600 K": -131, "1000 K": -353}, "vibrational_entropy_J_per_K_mol_atoms": {"50 K": 3.9, "100 K": 10.5, "200 K": 21.9, "298 K": 30.4, "600 K": 46.8, "1000 K": 59.3}, "isochoric_heat_capacity_J_per_K_mol_atoms": {"50 K": 6.7, "100 K": 12.9, "200 K": 19.8, "298 K": 22.3, "600 K": 24.2, "1000 K": 24.7}, "isochoric_specific_heat_at_298_K_J_per_g_K": 0.42, "mean_on_site_force_constant_N_per_m": {"Al": 154, "Se": 134}, "rms_displacement_along_one_axis_at_298_K_Å": {"Al": 0.116, "Se": 0.114}, "rms_displacement_along_one_axis_at_0_K_Å": {"Al": 0.055, "Se": 0.046}, "rms_displacement_by_axis_at_298_K_Å": {"Al": {"c": 0.119, "perpendicular to c": 0.115}, "Se": {"c": 0.136, "perpendicular to c": 0.102}}}, "ground_state": {"method": "r²SCAN+rVV10", "program": "dft", "energy_above_hull_meV_per_atom": 11, "magnetic_order": "none"}, "notes_on_the_results": {"notes": ["The optical frequencies at Γ are without the shift of the longitudinal modes, which takes none above the highest.", "The zone's boundary is listed only where a wave doubles the cell. The softest mode there has 74% of its kinetic energy on Se and 26% on Al, and moves the atoms mostly perpendicular to c.", "The displacements are rough, since they rest on long waves that slide layers, chains or molecules past one another."]}, "run_times": {"this_property": ["r²SCAN+rVV10 single point (8 atoms, 200 k-points): 19 s on 4 vCPUs (Intel Xeon).", "r²SCAN+rVV10 single point, 28 runs: from 9 s (8 atoms, 200 k-points) to 22 s (16 atoms, 100 k-points) on 16 vCPUs (AMD EPYC), summing to 7.3 min.", "r²SCAN DFPT permittivity and Born charges with their ground state (8 atoms, 98 k-points, further k-points of its own for the field's response): 34 s on 4 vCPUs (AMD EPYC).", "phonopy, phonon spectrum and thermal properties from given force constants (8 atoms): 2 s on 4 vCPUs (Intel Xeon).", "phonopy, phonon density of states from given force constants (8 atoms): 2 s on 4 vCPUs (Intel Xeon).", "phonopy, phonon dispersion from given force constants (8 atoms): 1 s on 4 vCPUs (Intel Xeon).", "Together these used 2.0 vCPU-hours."]}}